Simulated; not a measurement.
{"material": "amorphous Hf₈₅Sc₈Si₇ oxynitride with 12% N", "family": "amorphous high-κ oxides", "design": {"base": "Hf", "second": "Si", "second_percent": 7, "third": "Sc", "third_percent": 8, "fourth": null, "fourth_percent": 0, "nitrogen": 12}, "nominal_atomic_percent": {"Hf": 29.83, "N": 7.79, "O": 57.11, "Sc": 2.81, "Si": 2.46}, "method": "The learned potential PET-MAD-S 1.6 cooled 6 melts of about 99 atoms (starting temperature 4200 to 4500 K) at 93 to 290 K/ps, with its pressure corrected to DFT's, to 45% of their starting temperature, and then to 300 K in a few ps. r²SCAN+rVV10 then relaxed each glass's atoms and volume at 0 K. Springs kept the hot anions from pairing. So fast a quench leaves more disorder than a real glass has, and the composition may really crystallise or unmix. VASP then calculated the cells in r²SCAN+rVV10 at one k-point, without spin. A cell counts as relaxed if no force is over 0.15 eV/Å. A learned potential proposes how the ions follow a strain or a field, and directions in which it slides are pinned. That can leave one cell's modulus a fifth too high. The moduli are Voigt's averages, an upper bound. Neighbours are counted within 1.32 times the cation's usual distance to its three nearest anions, and their means are over the cations. The mean bond length averages each kind of bond's median. The formation energy is from the elements' crystals and molecules, whose runs had their own cutoff and k-meshes, with no correction. The electrons' responses are plain r²SCAN's. The spectrum is of independent electrons on a finer mesh, with the empty bands raised by HSE06's shift. Tauc's line is fitted where α is 30,000 to 200,000 per cm, and no gap is given where it ends well below the cells' lowest transitions. The index is at 633 nm, from ε∞ in a finite field, with that spectrum's dispersion.", "check_against_measurements": {"summary": "Against measurements on dense films and bulk glasses of oxides and oxynitrides, this method's mean error, and its root-mean-square error in a change, were: density 1% low and 5% (45 cases); Young's modulus 18% low and 21% (29 cases); index 1% high and 3% (34 cases); dielectric constant κ 3% low and 37% (76 cases); Tauc gap 13% low and 23% (31 cases, and 1 with no value). Over amorphous materials of all sorts, they were 1% high and 2% for 50 bond lengths, and 1% high and 13% for 53 coordination numbers. No formation energy or thermal conductivity was compared.", "properties": {"density": {"bar": "met", "least_change_taken_as_resolved": "12%"}, "Young's modulus": {"bar": "missed, with an error in a change of 21% (23% among films), against a bar of 11% and 64% for predicting no change", "least_change_taken_as_resolved": "26%"}, "refractive index": {"bar": "missed, with an error in a change of 4.1% among films, against a bar of 3.5% and 19% for predicting no change", "least_change_taken_as_resolved": "7%"}, "dielectric constant κ": {"bar": "missed, with an error in a change of 37% (45% among films), against a bar of 15% and 90% for predicting no change", "least_change_taken_as_resolved": "57%"}, "Tauc gap": {"bar": "missed, with an error in a change of 23%, against a bar of 9% and 39% for predicting no change", "least_change_taken_as_resolved": "26%"}, "mean bond length": {"bar": "missed, with an error in a change of 2.7% among films, against a bar of 2% and 22% for predicting no change", "least_change_taken_as_resolved": "4%"}, "mean coordination number": {"bar": "missed, with an error in a change of 13% (15% among films), against a bar of 10% and 69% for predicting no change", "least_change_taken_as_resolved": "17%"}}}, "density_g_per_cm3": {"mean": 8.838, "standard_error": 0.141, "cells": 6}, "youngs_modulus_gpa": {"mean": 145.183, "standard_error": 5.23, "cells": 6}, "refractive_index": {"mean": 2.165, "standard_error": 0.017, "cells": 4}, "static_dielectric_constant": {"mean": 19.829, "standard_error": 0.984, "cells": 4}, "tauc_gap_ev": {"mean": 4.366, "standard_error": 0.153, "cells": 4}, "mean_coordination": {"mean": 6.163, "standard_error": 0.102, "cells": 6}, "mean_bond_length_angstrom": {"mean": 2.094, "standard_error": 0.006, "cells": 6}, "formation_energy_ev_per_atom": {"mean": -3.417, "standard_error": 0.009, "cells": 6}, "reuss_lower_bound_on_youngs_modulus_gpa": 121.591, "neighbours": {"Hf": {"N": {"number": 0.847, "median_distance_angstrom": 2.132}, "O": {"number": 5.503, "median_distance_angstrom": 2.113}}, "N": {"Hf": {"number": 3.261, "median_distance_angstrom": 2.132}, "Sc": {"number": 0.065, "median_distance_angstrom": 2.048}, "Si": {"number": 0.37, "median_distance_angstrom": 1.698}}, "O": {"Hf": {"number": 2.873, "median_distance_angstrom": 2.113}, "Sc": {"number": 0.28, "median_distance_angstrom": 2.119}, "Si": {"number": 0.127, "median_distance_angstrom": 1.652}}, "Sc": {"N": {"number": 0.188, "median_distance_angstrom": 2.048}, "O": {"number": 5.938, "median_distance_angstrom": 2.119}}, "Si": {"N": {"number": 1.133, "median_distance_angstrom": 1.698}, "O": {"number": 2.867, "median_distance_angstrom": 1.652}}}, "spectrum": {"note": "Near and below the gap it includes the defect states that so fast a quench leaves.", "photon_energy_ev": [3.4, 3.9, 4.4, 4.9, 5.4, 5.9, 6.4, 6.9, 7.4], "epsilon_2": [0.0, 0.009, 0.079, 0.318, 0.959, 1.801, 2.743, 3.861, 4.774]}, "notes_on_the_results": {"remarks": ["1 of the 6 melts showed Bragg peaks at first, and ended amorphous only when cooled again, faster.", "HSE06's highest filled and lowest empty levels at Γ, which may be a defect's, lie 3.63, 4.08, 4.46, 4.39 eV apart in the cells. It puts the six levels on each side of the gap 0.96 eV further apart, on average, than r²SCAN does.", "Tauc's line is fitted to the cells' mean r²SCAN spectrum of independent electrons, raised by that much, where α is 30,000 to 200,000 cm⁻¹. α first reaches 10,000 cm⁻¹ at 4.45 eV and 100,000 cm⁻¹ at 5.40 eV.", "The cells' own indices are 2.194, 2.124, 2.192, 2.147, and those cells' mean density is 8.964 g/cm³."]}, "run_times": ["melt and quench on the learned potential PET-MAD-S 1.6 (with VASP's single points, to correct its pressure), 6 runs (97 to 102 atoms): 6,273 to 10,234 s each on 4 vCPUs (AMD EPYC).", "r²SCAN+rVV10 relaxation in VASP, 6 runs (97 to 102 atoms): 388 to 1,663 s each on 16 vCPUs (AMD EPYC, Intel Xeon).", "r²SCAN response to a field in VASP, 4 runs (97 to 102 atoms): 2,013 to 4,810 s each on 16 vCPUs (AMD EPYC).", "r²SCAN+rVV10 force constants in VASP, 4 runs (97 to 102 atoms): 610 to 2,033 s each on 16 vCPUs (AMD EPYC, Intel Xeon).", "r²SCAN+rVV10 elastic constants in VASP, 6 runs (97 to 102 atoms): 929 to 1,859 s each on 16 vCPUs (AMD EPYC, Intel Xeon).", "HSE06 levels in VASP, 4 runs (97 to 102 atoms): 282 to 388 s each on 16 vCPUs (AMD EPYC).", "r²SCAN optical spectrum in VASP, 4 runs (97 to 102 atoms): 679 to 1,154 s each on 16 vCPUs (AMD EPYC, Intel Xeon)."]}